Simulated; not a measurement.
{"formula": "BaZnAlF7", "space_group": "P2_1/c", "property": "spin–orbit splittings at the band edges", "method": {"name": "r²SCAN with spin–orbit coupling", "program": "dft", "known_error": "In our tests on 11 semiconductors with no atom heavier than tellurium, r²SCAN's split-off energies were typically 5% under the measured ones (in Carrier and Wei, arXiv:cond-mat/0403409), while its gaps are usually too narrow, and its spin splittings have had only one test against measurement (Sakano et al., arXiv:1205.3005)."}, "notes": ["The bands, and so the gap, were made self-consistent with spin–orbit coupling, with no atom moved.", "The crystal has an inversion, which with time reversal keeps every level twofold, so no band's spins are split.", "The remaining notes are on the crystal's structure and ground state.", "The gap of a halide in r²SCAN is typically 25 to 35% too narrow, by our tests."], "structure": {"cell": {"a": 5.306, "b": 10.672, "c": 8.968, "beta": 94.69}, "sites": [["Ba", "4e", 0.2229, 0.1681, 0.0417], ["Zn", "4e", 0.1867, 0.563, 0.1136], ["Al", "4e", 0.3091, 0.6216, 0.7367], ["F", "4e", 0.0223, 0.5263, 0.7287], ["F", "4e", 0.1175, 0.7358, 0.2086], ["F", "4e", 0.1557, 0.0952, 0.4976], ["F", "4e", 0.2894, 0.594, 0.5355], ["F", "4e", 0.3269, 0.6494, 0.9343], ["F", "4e", 0.4117, 0.2106, 0.7802], ["F", "4e", 0.4966, 0.0223, 0.2611]], "relaxed_in": "r²SCAN", "starting_structure": "a guess, made by putting other elements into another crystal's structure, and relaxing or resizing it with learned potentials"}, "values": {"r²SCAN_gap_without_the_coupling_eV": 6.51, "r²SCAN_gap_with_the_coupling_eV": 6.51, "valence_top_at": "Γ", "conduction_bottom_at": "Γ", "valence_spin_splitting_meV": 0, "valence_spin_splitting_coefficient_α_eV_Å": 0, "conduction_spin_splitting_meV": 0, "conduction_spin_splitting_coefficient_α_eV_Å": 0}, "ground_state": {"method": "r²SCAN", "program": "dft", "energy_above_hull_meV_per_atom": 0, "magnetic_order": "none"}, "notes_on_the_results": {"notes": ["Without the coupling, neither edge is a threefold level that lies clear of the other bands, so no split-off energy is given."]}, "run_times": {"this_property": ["r²SCAN+SOC single point with band energies (40 atoms, 24 k-points, with a search for the band edges over many further k-points): 43 s on 16 vCPUs (AMD EPYC)."]}}